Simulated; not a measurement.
{"formula": "PdF4", "space_group": "Fdd2", "property": "infrared spectrum", "method": {"name": "r²SCAN, from the harmonic vibrations at Γ and the Born charges", "program": "dft", "known_error": "In our tests of r²SCAN on 200 measured infrared and Raman lines of 41 crystals, half of the frequencies were within 1.6% and nine in ten within 7%, soft ones worst, but no intensity was compared with a measurement."}, "notes": ["By symmetry, the optical modes are 7A2, seen in Raman spectra alone; and 6A1 + 7B1 + 7B2, seen in both Raman and infrared spectra.", "Only a few kinds of bond are examined in naming a mode's motion, so it may also stretch others.", "The lines are at their harmonic, transverse frequencies. Stability away from Γ wasn't calculated. Intensities are areas, averaged over directions and for a mole of the formula as it's written. A relative one has the largest as 100, and is null where symmetry forbids the line. Brackets give the direction of the field that is absorbed. Only the main shares of the kinetic energy are given.", "The remaining notes are on the crystal's structure and ground state.", "In our tests on compounds of Rh, Ir, Pd, Pt or Au with oxygen or a halogen, the gap in r²SCAN was typically 30 to 50% narrower than HSE06's, which may itself be too wide."], "caution": "Some of these results are doubtful; see the notes after them.", "values": {"infrared_active_lines": 20, "strongest_line_cm-1": 542, "its_intensity_km_per_mol": 308, "total_intensity_km_per_mol": 900, "highest_polar_longitudinal_frequency_cm-1": 687, "lines": [{"frequency_cm-1": 64, "symmetry": "A1 (∥ c)", "relative_intensity": 0, "raman_active": true, "kinetic_energy": "F 100%"}, {"frequency_cm-1": 137, "symmetry": "B2 (∥ b)", "relative_intensity": 0, "raman_active": true, "kinetic_energy": "F 75%, Pd 25%"}, {"frequency_cm-1": 142, "symmetry": "B1 (∥ a)", "relative_intensity": 0, "raman_active": true, "kinetic_energy": "F 82%, Pd 18%"}, {"frequency_cm-1": 147, "symmetry": "B2 (∥ b)", "relative_intensity": 0, "raman_active": true, "kinetic_energy": "F 94%"}, {"frequency_cm-1": 149, "symmetry": "B1 (∥ a)", "relative_intensity": 0, "raman_active": true, "kinetic_energy": "F 82%, Pd 18%"}, {"frequency_cm-1": 169, "symmetry": "A2", "relative_intensity": null, "raman_active": true, "kinetic_energy": "Pd 68%, F 32%"}, {"frequency_cm-1": 194, "symmetry": "A1 (∥ c)", "relative_intensity": 1, "raman_active": true, "kinetic_energy": "F 95%"}, {"frequency_cm-1": 200, "symmetry": "A2", "relative_intensity": null, "raman_active": true, "kinetic_energy": "F 100%"}, {"frequency_cm-1": 212, "symmetry": "A1 (∥ c)", "relative_intensity": 0, "raman_active": true, "kinetic_energy": "F 99%"}, {"frequency_cm-1": 241, "symmetry": "B2 (∥ b)", "relative_intensity": 1, "raman_active": true, "kinetic_energy": "F 81%, Pd 19%"}, {"frequency_cm-1": 248, "symmetry": "A2", "relative_intensity": null, "raman_active": true, "kinetic_energy": "F 100%"}, {"frequency_cm-1": 259, "symmetry": "B1 (∥ a)", "relative_intensity": 1, "raman_active": true, "kinetic_energy": "F 84%, Pd 16%"}, {"frequency_cm-1": 282, "symmetry": "A2", "relative_intensity": null, "raman_active": true, "kinetic_energy": "F 89%"}, {"frequency_cm-1": 284, "symmetry": "B2 (∥ b)", "relative_intensity": 1, "raman_active": true, "kinetic_energy": "F 60%, Pd 40%"}, {"frequency_cm-1": 297, "symmetry": "B1 (∥ a)", "relative_intensity": 0, "raman_active": true, "kinetic_energy": "F 60%, Pd 40%"}, {"frequency_cm-1": 369, "symmetry": "B1 (∥ a)", "relative_intensity": 3, "raman_active": true, "kinetic_energy": "F 90%"}, {"frequency_cm-1": 380, "symmetry": "B2 (∥ b)", "relative_intensity": 3, "raman_active": true, "kinetic_energy": "F 90%", "motion": "stretches Pd–F"}, {"frequency_cm-1": 399, "symmetry": "A2", "relative_intensity": null, "raman_active": true, "kinetic_energy": "F 98%"}, {"frequency_cm-1": 441, "symmetry": "A1 (∥ c)", "relative_intensity": 5, "raman_active": true, "kinetic_energy": "F 85%"}, {"frequency_cm-1": 536, "symmetry": "A1 (∥ c)", "relative_intensity": 7, "raman_active": true, "kinetic_energy": "F 98%", "motion": "stretches Pd–F"}, {"frequency_cm-1": 539, "symmetry": "B1 (∥ a)", "relative_intensity": 93, "raman_active": true, "kinetic_energy": "F 79%, Pd 21%", "motion": "stretches Pd–F"}, {"frequency_cm-1": 542, "symmetry": "B2 (∥ b)", "relative_intensity": 100, "raman_active": true, "kinetic_energy": "F 77%, Pd 23%", "motion": "stretches Pd–F"}, {"frequency_cm-1": 543, "symmetry": "A2", "relative_intensity": null, "raman_active": true, "kinetic_energy": "F 99%", "motion": "stretches Pd–F"}, {"frequency_cm-1": 650, "symmetry": "A2", "relative_intensity": null, "raman_active": true, "kinetic_energy": "F 83%, Pd 17%", "motion": "stretches Pd–F"}, {"frequency_cm-1": 662, "symmetry": "B1 (∥ a)", "relative_intensity": 25, "raman_active": true, "kinetic_energy": "F 82%, Pd 18%", "motion": "stretches Pd–F"}, {"frequency_cm-1": 662, "symmetry": "B2 (∥ b)", "relative_intensity": 20, "raman_active": true, "kinetic_energy": "F 81%, Pd 19%", "motion": "stretches Pd–F"}, {"frequency_cm-1": 669, "symmetry": "A1 (∥ c)", "relative_intensity": 30, "raman_active": true, "kinetic_energy": "F 81%, Pd 19%", "motion": "stretches Pd–F"}]}, "structure": {"cell": {"a": 9.159, "b": 9.426, "c": 5.793}, "sites": [["Pd", "8a", 0, 0, 0], ["F", "16b", 0.1132, 0.0894, 0.7807], ["F", "16b", 0.1144, 0.0915, 0.2589]], "relaxed_in": "r²SCAN", "starting_structure": "a calculated one from the Materials Project"}, "ground_state": {"method": "r²SCAN", "program": "dft", "energy_above_hull_meV_per_atom": 0, "magnetic_order": "none"}, "notes_on_the_results": {"notes": ["The second strongest line, at 539 cm⁻¹, is 93% as strong as the strongest, so a small error could make them change places.", "The Born charges, as means over directions and each element's atoms, are 2.93 for Pd and −0.73 for F. A line's dipole needn't follow from the mean Born charges, since their principal values run from 2.24 to 3.66 for Pd and from −2.15 to −0.22 for F.", "The remaining notes are on the crystal's structure and ground state.", "The crystal's relaxation began in space group Cc with 10 atoms in the primitive cell, and ended within 0.03 Å of the higher symmetry of space group Fdd2."]}, "run_times": {"this_property": ["r²SCAN DFPT Γ-point phonons, permittivity and Born charges with their ground state (10 atoms, 6×6×6 k-mesh, further k-points of its own for the field's response): 55 s on 16 vCPUs (Intel Xeon)."]}}